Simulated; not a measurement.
{"material": "Cu₃Au(111) on BN(0001) (layered boron nitride structure)", "family": "metal films on covalent crystals", "design": {"metal": "Cu3Au(111)", "substrate": "hBN(0001)"}, "interface": "Cu₃Au(111) on BN(0001) (layered boron nitride structure)", "metal_structure": "L1₂", "model": "A clean film on a clean face, at 0 K. It is strained to a common cell with at least six of its atoms to a layer, and never to a smaller one or a multiple of that, even where the two lattices match, so it usually meets the face at many different sites. The work of adhesion is the work to part them, or twice the metal's surface energy if that is less. The contact angle follows from it by the Young–Dupré equation.", "method": "r²SCAN+rVV10 with PAW at 450 eV, in the DFT code. The learned potential PET-MAD searched for the face's reconstruction and the film's placing, and DFT relaxed the lowest that it found, with the ceramic's lower half held and the film's outer layers rigid. There is no dipole correction. Each material's crystal and surface energy, and an insulator's band edges, were calculated once beforehand, and aren't among this design's timed runs.", "check_against_measurements": {"summary": "This method failed its check. The work of adhesion was compared with published wetting, mostly read at second hand. Nearly all is of liquid drops, whose works were divided by 0.78, the median ratio of the liquids' measured tensions to the calculated surface energies. On 27 pairs, changes were 0.65 J/m² off, where 0.45 was allowed and predicting none gives 0.61, and the values were 0.7 J/m² too high on average, perhaps because the measured faces were oxidised. Changes of metal on one crystal were 0.44 off, against 0.70, and changes of crystal 0.92, against 0.36. The angle was not scored, and the height and the barrier are unchecked. Only six of the listed crystals were compared, and no film of Sb, Bi or a compound.", "properties": {}}, "warnings": ["The film is perfectly ordered, and none of its elements is let gather at a face. Its contact angle is only formal."], "work_of_adhesion_J_per_m2": 0.47, "work_to_part_J_per_m2": 0.47, "work_to_part_before_sides_relax_J_per_m2": 0.48, "work_to_part_by_PET_MAD_J_per_m2": 0.15, "given_back_as_sides_relax_J_per_m2": {"film": 0.0, "ceramic": 0.01}, "contact_angle_degrees": 135, "metal_surface_energy_J_per_m2": 1.63, "ceramic_surface_energy_mean_of_both_faces_J_per_m2": 0.2, "first_layer_above_highest_ceramic_atom_angstrom": 3.37, "first_layer_to_nearest_ceramic_atom": {"Au–B": {"least_angstrom": 3.36, "mean_angstrom": 3.46, "film_atoms": 3, "film_atoms_near_the_least": 3, "near_means_within_angstrom": 0.35}, "Au–N": {"least_angstrom": 3.36, "mean_angstrom": 3.46, "film_atoms": 3, "film_atoms_near_the_least": 3, "near_means_within_angstrom": 0.35}, "Cu–B": {"least_angstrom": 3.42, "mean_angstrom": 3.53, "film_atoms": 9, "film_atoms_near_the_least": 9, "near_means_within_angstrom": 0.35}, "Cu–N": {"least_angstrom": 3.4, "mean_angstrom": 3.53, "film_atoms": 9, "film_atoms_near_the_least": 9, "near_means_within_angstrom": 0.35}}, "in_the_top_angstrom_of_a_cell_of_the_bare_face": "1 N and 1 B", "area_angstrom2": 70.4, "film_principal_strains": [-0.0095, -0.0095], "angle_as_laid_between_film_shortest_in_plane_bond_and_face_shortest_repeat_degrees": 16.1, "k_mesh": [3, 3, 1], "electron_barrier_with_HSE06_edges_eV": 3.51, "ceramic_HSE06_gap_on_its_mesh_eV": 5.73, "barrier_range_over_the_middle_atoms_eV": 0.08, "barrier_definition": "The bulk's HSE06 conduction edge, lined up on the electrostatic potential at the slab's middle atoms, less the slab's r²SCAN+rVV10 Fermi level. The range is the span of those atoms' line-ups. That span is between single sites of a thin, relaxed slab, and isn't the mean's error. In 173 test designs the innermost atoms alone moved the mean by at most about 0.25 eV.", "bulk_HSE06_and_r2SCAN_edges_seconds_on_16_CPUs": 17, "crystals": ["Cu₃Au is indexed in Pm-3m, with a = 3.716 Å, as DFT relaxed it. It started from the Crystallography Open Database's entry 9013496, which PET-MAD relaxed first."], "structure_relaxed_by_PET_MAD": {"cell_angstrom": [[-6.251, -6.497, 0.0], [2.501, -8.662, 0.0], [0.0, 0.0, 31.243]], "elements": ["B", "B", "B", "B", "B", "B", "B", "B", "B", "B", "B", "B", "B", "N", "N", "N", "N", "N", "N", "N", "N", "N", "N", "N", "N", "N", "B", "B", "B", "B", "B", "B", "B", "B", "B", "B", "B", "B", "B", "N", "N", "N", "N", "N", "N", "N", "N", "N", "N", "N", "N", "N", "B", "B", "B", "B", "B", "B", "B", "B", "B", "B", "B", "B", "B", "N", "N", "N", "N", "N", "N", "N", "N", "N", "N", "N", "N", "N", "B", "B", "B", "B", "B", "B", "B", "B", "B", "B", "B", "B", "B", "N", "N", "N", "N", "N", "N", "N", "N", "N", "N", "N", "N", "N", "Cu", "Cu", "Cu", "Cu", "Cu", "Cu", "Cu", "Cu", "Cu", "Au", "Au", "Au", "Cu", "Cu", "Cu", "Cu", "Cu", "Cu", "Cu", "Cu", "Cu", "Au", "Au", "Au", "Cu", "Cu", "Cu", "Cu", "Cu", "Cu", "Cu", "Cu", "Cu", "Au", "Au", "Au", "Cu", "Cu", "Cu", "Cu", "Cu", "Cu", "Cu", "Cu", "Cu", "Au", "Au", "Au"], "positions_angstrom": [[-1.24, -12.267, 5.502], [-2.49, -10.101, 5.502], [-3.741, -7.936, 5.502], [0.01, -10.101, 5.502], [-1.24, -7.936, 5.502], [-2.49, -5.77, 5.502], [1.26, -7.936, 5.502], [0.01, -5.77, 5.502], [-1.24, -3.605, 5.502], [-3.741, -12.267, 5.502], [-4.991, -10.101, 5.502], [0.01, -1.439, 5.502], [-4.991, -5.77, 5.502], [-2.49, -11.545, 5.5], [-3.74, -9.38, 5.5], [-4.991, -7.214, 5.5], [-1.24, -9.38, 5.5], [-2.49, -7.214, 5.5], [-3.74, -5.048, 5.5], [0.01, -7.214, 5.5], [-1.24, -5.048, 5.5], [-2.49, -2.883, 5.5], [1.26, -5.048, 5.5], [0.01, -2.883, 5.5], [1.26, -9.38, 5.5], [-3.74, -13.711, 5.5], [-2.5, -11.549, 8.813], [-3.751, -9.384, 8.813], [-5.001, -7.218, 8.813], [-1.25, -9.384, 8.813], [-2.5, -7.218, 8.813], [-3.751, -5.053, 8.813], [0.0, -7.218, 8.813], [-1.25, -5.053, 8.813], [-2.5, -2.887, 8.813], [1.25, -5.053, 8.813], [0.0, -2.887, 8.813], [1.25, -9.384, 8.813], [-3.751, -13.715, 8.813], [-1.25, -12.271, 8.813], [-2.5, -10.106, 8.813], [-3.751, -7.94, 8.813], [0.0, -10.106, 8.813], [-1.25, -7.94, 8.813], [-2.5, -5.775, 8.813], [1.25, -7.94, 8.813], [0.0, -5.775, 8.813], [-1.25, -3.609, 8.813], [-3.751, -12.271, 8.813], [-5.001, -10.106, 8.813], [0.0, -1.444, 8.813], [-5.001, -5.775, 8.813], [-1.254, -12.266, 12.348], [-2.504, -10.1, 12.349], [-3.754, -7.935, 12.349], [-0.004, -10.1, 12.347], [-1.254, -7.935, 12.35], [-2.504, -5.769, 12.348], [1.247, -7.935, 12.349], [-0.004, -5.769, 12.348], [-1.254, -3.604, 12.346], [-3.754, -12.266, 12.35], [-5.005, -10.1, 12.348], [-0.004, -1.438, 12.348], [-5.005, -5.769, 12.349], [-2.504, -11.544, 12.35], [-3.755, -9.378, 12.347], [-5.005, -7.213, 12.348], [-1.254, -9.378, 12.346], [-2.504, -7.213, 12.349], [-3.755, -5.047, 12.346], [-0.004, -7.213, 12.348], [-1.254, -5.047, 12.345], [-2.504, -2.882, 12.344], [1.246, -5.047, 12.347], [-0.004, -2.882, 12.346], [1.246, -9.378, 12.346], [-3.755, -13.71, 12.348], [-2.502, -11.546, 15.898], [-3.752, -9.38, 15.91], [-5.003, -7.216, 15.914], [-1.251, -9.38, 15.901], [-2.502, -7.215, 15.901], [-3.753, -5.05, 15.904], [-0.001, -7.215, 15.893], [-1.252, -5.051, 15.898], [-2.502, -2.885, 15.902], [1.249, -5.05, 15.897], [-0.001, -2.885, 15.907], [1.249, -9.381, 15.906], [-3.753, -13.712, 15.904], [-1.251, -12.268, 15.884], [-2.502, -10.102, 15.894], [-3.752, -7.937, 15.906], [-0.002, -10.103, 15.9], [-1.252, -7.937, 15.882], [-2.503, -5.771, 15.892], [1.249, -7.937, 15.892], [-0.001, -5.771, 15.884], [-1.252, -3.607, 15.894], [-3.753, -12.268, 15.883], [-5.002, -10.103, 15.902], [-0.002, -1.441, 15.896], [-5.003, -5.772, 15.91], [-4.942, -12.773, 19.29], [-6.198, -17.809, 19.276], [-3.695, -7.714, 19.275], [-5.556, -15.225, 19.282], [-9.299, -11.611, 19.284], [-4.312, -10.179, 19.268], [-3.113, -14.523, 19.272], [-6.871, -10.908, 19.284], [-8.127, -15.966, 19.28], [-7.457, -13.447, 19.182], [-2.456, -12.008, 19.178], [-6.208, -8.392, 19.174], [-7.872, -12.012, 21.421], [-2.873, -10.566, 21.413], [-4.122, -15.619, 21.416], [-8.496, -14.529, 21.417], [-3.493, -13.085, 21.418], [-7.244, -9.474, 21.415], [-6.008, -13.809, 21.423], [-7.258, -18.861, 21.418], [-4.756, -8.756, 21.412], [-4.123, -6.232, 21.431], [-5.372, -11.284, 21.434], [-6.624, -16.337, 21.434], [-7.04, -14.894, 23.598], [-2.039, -13.451, 23.598], [-5.789, -9.842, 23.598], [-6.415, -12.368, 23.598], [-7.665, -17.421, 23.598], [-5.164, -7.315, 23.598], [-8.915, -13.09, 23.598], [-3.914, -11.646, 23.598], [-5.164, -16.699, 23.598], [-4.539, -14.172, 23.598], [-8.29, -10.563, 23.598], [-3.289, -9.12, 23.598], [-4.956, -12.729, 25.743], [-6.206, -17.782, 25.743], [-3.706, -7.676, 25.743], [-5.581, -15.255, 25.743], [-9.332, -11.646, 25.743], [-4.331, -10.202, 25.743], [-3.081, -14.534, 25.743], [-6.831, -10.924, 25.743], [-8.082, -15.977, 25.743], [-7.456, -13.451, 25.743], [-2.456, -12.007, 25.743], [-6.206, -8.398, 25.743]]}, "structure_relaxed_by_DFT": {"cell_angstrom": [[-6.251, -6.497, 0.0], [2.501, -8.662, 0.0], [0.0, 0.0, 31.243]], "elements": ["B", "B", "B", "B", "B", "B", "B", "B", "B", "B", "B", "B", "B", "N", "N", "N", "N", "N", "N", "N", "N", "N", "N", "N", "N", "N", "B", "B", "B", "B", "B", "B", "B", "B", "B", "B", "B", "B", "B", "N", "N", "N", "N", "N", "N", "N", "N", "N", "N", "N", "N", "N", "B", "B", "B", "B", "B", "B", "B", "B", "B", "B", "B", "B", "B", "N", "N", "N", "N", "N", "N", "N", "N", "N", "N", "N", "N", "N", "B", "B", "B", "B", "B", "B", "B", "B", "B", "B", "B", "B", "B", "N", "N", "N", "N", "N", "N", "N", "N", "N", "N", "N", "N", "N", "Cu", "Cu", "Cu", "Cu", "Cu", "Cu", "Cu", "Cu", "Cu", "Au", "Au", "Au", "Cu", "Cu", "Cu", "Cu", "Cu", "Cu", "Cu", "Cu", "Cu", "Au", "Au", "Au", "Cu", "Cu", "Cu", "Cu", "Cu", "Cu", "Cu", "Cu", "Cu", "Au", "Au", "Au", "Cu", "Cu", "Cu", "Cu", "Cu", "Cu", "Cu", "Cu", "Cu", "Au", "Au", "Au"], "positions_angstrom": [[-1.24, -12.267, 5.502], [-2.49, -10.101, 5.502], [-3.741, -7.936, 5.502], [0.01, -10.101, 5.502], [-1.24, -7.936, 5.502], [-2.49, -5.77, 5.502], [1.26, -7.936, 5.502], [0.01, -5.77, 5.502], [-1.24, -3.605, 5.502], [-3.741, -12.267, 5.502], [-4.991, -10.101, 5.502], [0.01, -1.439, 5.502], [-4.991, -5.77, 5.502], [-2.49, -11.545, 5.5], [-3.74, -9.38, 5.5], [-4.991, -7.214, 5.5], [-1.24, -9.38, 5.5], [-2.49, -7.214, 5.5], [-3.74, -5.048, 5.5], [0.01, -7.214, 5.5], [-1.24, -5.048, 5.5], [-2.49, -2.883, 5.5], [1.26, -5.048, 5.5], [0.01, -2.883, 5.5], [1.26, -9.38, 5.5], [-3.74, -13.711, 5.5], [-2.5, -11.549, 8.813], [-3.751, -9.384, 8.813], [-5.001, -7.218, 8.813], [-1.25, -9.384, 8.813], [-2.5, -7.218, 8.813], [-3.751, -5.053, 8.813], [0.0, -7.218, 8.813], [-1.25, -5.053, 8.813], [-2.5, -2.887, 8.813], [1.25, -5.053, 8.813], [0.0, -2.887, 8.813], [1.25, -9.384, 8.813], [-3.751, -13.715, 8.813], [-1.25, -12.271, 8.813], [-2.5, -10.106, 8.813], [-3.751, -7.94, 8.813], [0.0, -10.106, 8.813], [-1.25, -7.94, 8.813], [-2.5, -5.775, 8.813], [1.25, -7.94, 8.813], [0.0, -5.775, 8.813], [-1.25, -3.609, 8.813], [-3.751, -12.271, 8.813], [-5.001, -10.106, 8.813], [0.0, -1.444, 8.813], [-5.001, -5.775, 8.813], [-1.251, -12.269, 12.176], [-2.501, -10.104, 12.176], [-3.752, -7.938, 12.176], [-0.001, -10.104, 12.175], [-1.251, -7.938, 12.176], [-2.501, -5.773, 12.176], [1.249, -7.938, 12.176], [-0.001, -5.773, 12.175], [-1.251, -3.607, 12.176], [-3.752, -12.269, 12.176], [-5.002, -10.104, 12.176], [-0.001, -1.442, 12.176], [-5.002, -5.773, 12.176], [-2.501, -11.547, 12.176], [-3.752, -9.382, 12.177], [-5.002, -7.216, 12.178], [-1.251, -9.382, 12.176], [-2.501, -7.216, 12.177], [-3.752, -5.051, 12.176], [-0.001, -7.216, 12.176], [-1.251, -5.051, 12.176], [-2.501, -2.885, 12.176], [1.249, -5.051, 12.176], [-0.001, -2.885, 12.177], [1.25, -9.382, 12.177], [-3.752, -13.713, 12.177], [-2.502, -11.546, 15.532], [-3.752, -9.38, 15.546], [-5.003, -7.215, 15.545], [-1.252, -9.38, 15.533], [-2.502, -7.215, 15.539], [-3.753, -5.049, 15.534], [-0.002, -7.215, 15.529], [-1.252, -5.05, 15.531], [-2.502, -2.885, 15.531], [1.249, -5.05, 15.532], [-0.001, -2.885, 15.539], [1.249, -9.381, 15.536], [-3.753, -13.712, 15.536], [-1.252, -12.268, 15.52], [-2.502, -10.102, 15.533], [-3.752, -7.936, 15.55], [-0.002, -10.103, 15.537], [-1.252, -7.937, 15.522], [-2.503, -5.771, 15.531], [1.248, -7.938, 15.531], [-0.001, -5.771, 15.525], [-1.252, -3.606, 15.529], [-3.753, -12.268, 15.524], [-5.002, -10.103, 15.543], [-0.002, -1.441, 15.531], [-5.003, -5.772, 15.544], [-4.946, -12.766, 18.95], [-6.198, -17.816, 18.947], [-3.696, -7.714, 18.938], [-5.554, -15.224, 18.947], [-9.304, -11.618, 18.944], [-4.31, -10.177, 18.941], [-3.114, -14.523, 18.94], [-6.872, -10.914, 18.947], [-8.123, -15.969, 18.946], [-7.457, -13.452, 18.859], [-2.456, -12.007, 18.857], [-6.209, -8.396, 18.855], [-7.873, -12.01, 21.066], [-2.873, -10.567, 21.065], [-4.122, -15.618, 21.064], [-8.498, -14.531, 21.064], [-3.495, -13.087, 21.065], [-7.246, -9.476, 21.065], [-6.003, -13.81, 21.067], [-7.252, -18.863, 21.065], [-4.752, -8.757, 21.062], [-4.123, -6.232, 21.076], [-5.374, -11.284, 21.078], [-6.624, -16.337, 21.078], [-7.041, -14.894, 23.224], [-2.04, -13.45, 23.224], [-5.79, -9.841, 23.224], [-6.416, -12.367, 23.224], [-7.666, -17.42, 23.224], [-5.165, -7.314, 23.224], [-8.916, -13.089, 23.224], [-3.915, -11.645, 23.224], [-5.165, -16.698, 23.224], [-4.54, -14.172, 23.224], [-8.291, -10.562, 23.224], [-3.29, -9.119, 23.224], [-4.957, -12.728, 25.37], [-6.207, -17.781, 25.37], [-3.707, -7.675, 25.37], [-5.582, -15.254, 25.37], [-9.333, -11.645, 25.37], [-4.332, -10.202, 25.37], [-3.082, -14.533, 25.37], [-6.832, -10.923, 25.37], [-8.082, -15.976, 25.37], [-7.457, -13.45, 25.37], [-2.456, -12.006, 25.37], [-6.207, -8.397, 25.37]]}, "notes_on_the_results": {"warnings": ["The ceramic itself would cleave for less than the work of adhesion, at 0.40 J/m²."]}, "run_times": ["search of a film's placings with PET-MAD (152 atoms): 103 s on 16 vCPUs (AMD EPYC).", "r²SCAN+rVV10 relaxation of a slab, 5 runs (48 to 152 atoms): 48 to 581 s each on 16 vCPUs (AMD EPYC, Intel Xeon).", "r²SCAN+rVV10 levels of a slab (152 atoms): 138 s on 16 vCPUs (Intel Xeon)."]}